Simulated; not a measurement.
{"formula": "Ca2ZnSb2", "space_group": "P2_1/c", "property": "effective masses", "method": {"name": "r²SCAN+rVV10 without spin–orbit coupling or phonons, as the bare bands' conductivity masses, averaged over each edge's carriers at 300 K", "program": "The DFT code and BoltzTraP2 26.3.1", "known_error": "In our tests against HSE06 with spin–orbit coupling, r²SCAN's mean masses were 8% off for the electrons of 12 semiconductors and 13% off for the holes of nine, which were mostly too light."}, "notes": ["A carrier's mass is the harmonic mean over directions.", "The distance to the next band is the least at one k-point, among the states within 0.1 eV of the edge.", "Spin–orbit coupling on its heavy atoms can change the masses markedly.", "The remaining notes are on the crystal's structure and ground state.", "Without spin–orbit coupling, a narrow gap in r²SCAN+rVV10 of a compound of Sb, Te, Hg or Tl can be too wide as well as too narrow.", "With spin–orbit coupling a gap in r²SCAN+rVV10 is usually too narrow, so it needn't be nearer the real one than the gap without."], "caution": "The crystal's structure or ground state is in some doubt; see the notes after the results.", "values": {"electron_mass_mₑ": 0.54, "electron_masses_by_direction_mₑ": {"along a": 0.24, "along b": 1.1, "normal to the ab plane": 2.6}, "electron_density_of_states_mass_mₑ": 0.95, "effective_density_of_conduction_states_at_300_K_per_cm3": 2.3e+19, "conduction_bottom_at": "Γ", "distance_to_the_next_conduction_band_eV": 0.0, "hole_mass_mₑ": 0.36, "hole_masses_by_direction_mₑ": {"along c": 0.27, "along b": 0.39, "along a": 0.47}, "hole_density_of_states_mass_mₑ": 0.54, "effective_density_of_valence_states_at_300_K_per_cm3": 9.8e+18, "valence_top_at": "Γ", "distance_to_the_next_valence_band_eV": 0.0}, "structure": {"cell": {"a": 9.162, "b": 7.909, "c": 7.655, "beta": 90.67}, "sites": [["Ca", "4e", 0.0961, 0.2435, 0.4994], ["Ca", "4e", 0.3543, 0.7134, 0.9909], ["Zn", "4e", 0.3786, 0.0837, 0.8314], ["Sb", "4e", 0.1311, 0.5693, 0.2554], ["Sb", "4e", 0.374, 0.0952, 0.2191]], "relaxed_in": "r²SCAN+rVV10", "starting_structure": "a calculated one from the Alexandria database"}, "ground_state": {"method": "r²SCAN+rVV10", "program": "dft", "energy_above_hull_meV_per_atom": 11, "magnetic_order": "none"}, "notes_on_the_results": {"notes": ["The remaining notes are on the crystal's structure and ground state.", "The crystal lies 11 meV per atom above another structure of this formula, one built by analogy with a form of Ca₂CdSb₂, in space group Pnma."]}, "run_times": {"this_property": ["r²SCAN+rVV10 single point with band energies, 6 runs (20 atoms, 48 k-points): from 37 s (bands at 33 k-points) to 84 s (bands at 320 k-points) on 16 vCPUs (Intel Xeon), summing to 6.6 min.", "BoltzTraP2, band interpolation and Boltzmann transport (20 atoms, 7 bands, 738 irreducible k-points): 18 s on 4 vCPUs (AMD EPYC).", "Together these used 1.8 vCPU-hours."]}}